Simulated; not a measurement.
{"material": "Ir(111) on BaO-ended BaTiO₃(001) (cubic perovskite structure)", "family": "metal films on oxides and halides", "design": {"metal": "Ir(111)", "substrate": "BaTiO3(001):BaO"}, "interface": "Ir(111) on BaO-ended BaTiO₃(001) (cubic perovskite structure)", "metal_structure": "fcc", "model": "A clean film on a clean face, at 0 K. It is strained to a common cell with at least six of its atoms to a layer, and never to a smaller one or a multiple of that, even where the two lattices match, so it usually meets the face at many different sites. The work of adhesion is the work to part them, or twice the metal's surface energy if that is less. The contact angle follows from it by the Young–Dupré equation.", "method": "r²SCAN+rVV10 with PAW, in the DFT code. The learned potential PET-MAD searched for the face's reconstruction and the film's placing, and DFT relaxed the lowest that it found, with the ceramic's lower half held and the film's outer layers rigid. There is no dipole correction. Each material's crystal, the ceramic's surface energy and the metal's were calculated once beforehand, and aren't among this design's timed runs. The crystals are from the DFT code, and a surface energy whose method isn't given above is from the DFT code.", "check_against_measurements": {"summary": "The work of adhesion was compared with published wetting, mostly read at second hand (Harding 1970, Ogino 1973, Li 1992, Gladkikh 2015, and others). Nearly all is of liquid drops, whose works were divided by 0.78, the median ratio of the liquids' measured tensions to the calculated surface energies. On 46 pairs, changes were 0.73 J/m² off, against 0.84 for predicting none, but changes of substrate alone were no better than predicting none, and Fe, Co and Ni on silica came out about 1 J/m² too low. So the least change is supported only for a change of metal. A single contact angle, fitted to all pairs, does better, at 0.60. Pairs that reacted in the laboratory were left out, though some are allowed here, such as Ti on MgO. The angle was not scored, and the height and the barrier are unchecked. Three pairs that were found later, on Y₂O₃ and BaTiO₃, were missed by 0.4 to 0.6 J/m², and leave those figures nearly as they are. Only 16 of the listed crystals were compared, so the rest are unchecked, as are films of Sb, Bi and compounds.", "properties": {"work of adhesion": {"bar": "missed, with an error in a change of 0.73 J/m² where at most 0.45 was allowed, and 73% of signs right where 80% were needed", "least_change_taken_as_resolved": "0.8 J/m²"}}, "failed": {"a work of adhesion's change between two substrates": "an error in a change of 0.68 J/m², against a bar of 0.45 and 0.60 for predicting no change"}}, "warnings": ["There is no Hubbard U, and no spin unless the metal is a magnet, so electrons that pass to the oxide's cations are poorly described."], "work_of_adhesion_J_per_m2": 0.78, "work_to_part_J_per_m2": 0.78, "work_to_part_before_sides_relax_J_per_m2": 0.88, "work_to_part_by_PET_MAD_J_per_m2": 0.72, "given_back_as_sides_relax_J_per_m2": {"film": 0.01, "ceramic": 0.09}, "contact_angle_degrees": 137, "metal_surface_energy_J_per_m2": 2.91, "ceramic_surface_energy_mean_of_both_faces_J_per_m2": 1.28, "first_layer_above_highest_ceramic_atom_angstrom": 3.34, "first_layer_to_nearest_ceramic_atom": {"Ir–Ba": {"least_angstrom": 3.43, "mean_angstrom": 3.72, "film_atoms": 12, "film_atoms_near_the_least": 7, "near_means_within_angstrom": 0.35}, "Ir–O": {"least_angstrom": 3.42, "mean_angstrom": 3.75, "film_atoms": 12, "film_atoms_near_the_least": 6, "near_means_within_angstrom": 0.35}, "Ir–Ti": {"least_angstrom": 5.26, "mean_angstrom": 5.48, "film_atoms": 12, "film_atoms_near_the_least": 8, "near_means_within_angstrom": 0.35}}, "in_the_top_angstrom_of_a_cell_of_the_bare_face": "1 O and 1 Ba", "area_angstrom2": 79.3, "film_principal_strains": [0.0386, -0.0006], "angle_as_laid_between_film_shortest_in_plane_bond_and_face_shortest_repeat_degrees": 14.0, "k_mesh": [5, 2, 1], "electron_barrier_with_HSE06_edges_eV": 2.49, "ceramic_HSE06_gap_on_its_mesh_eV": 3.24, "barrier_range_over_the_middle_atoms_eV": 0.17, "barrier_definition": "The bulk's HSE06 conduction edge, lined up on the electrostatic potential at the slab's middle atoms, less the slab's r²SCAN+rVV10 Fermi level. The range is the span of those atoms' line-ups. That span is between single sites of a thin, relaxed slab, and isn't the mean's error. In 173 test designs the innermost atoms alone moved the mean by at most about 0.25 eV.", "structure_relaxed_by_PET_MAD": {"cell_angstrom": [[3.982, 3.982, 0.0], [-7.965, 11.947, 0.0], [0.0, 0.0, 30.909]], "elements": ["Ba", "Ba", "Ba", "Ba", "Ba", "O", "O", "O", "O", "O", "Ti", "Ti", "Ti", "Ti", "Ti", "O", "O", "O", "O", "O", "O", "O", "O", "O", "O", "Ba", "Ba", "Ba", "Ba", "Ba", "O", "O", "O", "O", "O", "Ti", "Ti", "Ti", "Ti", "Ti", "O", "O", "O", "O", "O", "O", "O", "O", "O", "O", "Ba", "Ba", "Ba", "Ba", "Ba", "O", "O", "O", "O", "O", "Ti", "Ti", "Ti", "Ti", "Ti", "O", "O", "O", "O", "O", "O", "O", "O", "O", "O", "Ir", "Ir", "Ir", "Ir", "Ir", "Ir", "Ir", "Ir", "Ir", "Ir", "Ir", "Ir", "Ir", "Ir", "Ir", "Ir", "Ir", "Ir", "Ir", "Ir", "Ir", "Ir", "Ir", "Ir", "Ir", "Ir", "Ir", "Ir", "Ir", "Ir", "Ir", "Ir", "Ir", "Ir", "Ir", "Ir", "Ir", "Ir", "Ir", "Ir", "Ir", "Ir", "Ir", "Ir", "Ir", "Ir", "Ir", "Ir"], "positions_angstrom": [[-3.974, 7.956, 15.561], [-3.996, 11.935, 15.546], [-7.958, 11.946, 15.554], [0.007, 3.969, 15.551], [0.005, 7.938, 15.548], [-1.991, 5.986, 15.447], [-2.002, 9.956, 15.452], [-5.966, 9.972, 15.448], [1.984, 1.994, 15.443], [1.992, 5.982, 15.442], [-1.987, 5.949, 13.616], [-1.986, 9.931, 13.621], [-5.966, 9.93, 13.618], [-5.965, 13.916, 13.611], [2.0, 5.949, 13.611], [-0.005, 9.962, 13.545], [-3.986, 9.962, 13.538], [-3.985, 13.945, 13.543], [-0.004, 1.998, 13.535], [-0.003, 5.98, 13.54], [-1.994, 7.977, 13.541], [-1.993, 11.96, 13.546], [-5.975, 11.96, 13.538], [1.99, 3.994, 13.54], [-1.993, 3.996, 13.54], [-3.981, 7.96, 11.517], [-3.98, 11.941, 11.517], [0.004, -0.006, 11.516], [0.001, 3.979, 11.516], [-0.0, 7.961, 11.517], [-1.993, 5.976, 11.439], [-1.992, 9.959, 11.438], [-5.975, 9.958, 11.438], [1.991, 1.994, 11.439], [1.989, 5.976, 11.439], [-1.991, 5.974, 9.522], [-1.991, 9.956, 9.522], [-5.974, 9.956, 9.522], [1.991, 1.991, 9.522], [1.991, 5.974, 9.522], [-3.982, 5.974, 9.522], [-3.982, 9.956, 9.522], [-3.982, 13.938, 9.522], [0.0, 1.991, 9.522], [0.0, 5.974, 9.522], [-1.991, 7.965, 9.522], [-1.991, 11.947, 9.522], [-5.974, 11.947, 9.522], [1.991, 3.982, 9.522], [-1.991, 3.982, 9.522], [-3.973, 7.974, 7.445], [-3.973, 11.956, 7.445], [-7.955, 11.956, 7.445], [0.009, 3.991, 7.445], [0.009, 7.974, 7.445], [-2.004, 5.961, 7.501], [-2.004, 9.943, 7.501], [-5.986, 9.943, 7.501], [-5.986, 13.925, 7.501], [1.979, 5.961, 7.501], [-1.915, 6.048, 5.63], [-1.915, 10.03, 5.63], [-5.898, 10.03, 5.63], [-5.898, 14.012, 5.63], [2.067, 6.048, 5.63], [-0.102, 9.892, 5.5], [-4.084, 9.892, 5.5], [-4.084, 13.875, 5.5], [-0.102, 1.928, 5.5], [-0.102, 5.91, 5.5], [-2.054, 7.863, 5.5], [-2.054, 11.845, 5.5], [-6.037, 11.845, 5.5], [1.928, 3.88, 5.5], [-2.054, 3.88, 5.5], [-0.584, 11.571, 18.9], [0.093, 8.935, 18.892], [-7.225, 18.2, 18.869], [-4.558, 17.559, 18.871], [-3.903, 14.883, 18.891], [-3.214, 12.254, 18.892], [1.414, 13.574, 18.853], [2.08, 10.922, 18.863], [-5.232, 20.208, 18.884], [-2.553, 19.55, 18.88], [-1.906, 16.888, 18.86], [-1.248, 14.228, 18.854], [-0.111, 13.126, 21.032], [0.55, 10.465, 21.056], [-6.757, 19.751, 21.048], [-4.099, 19.093, 21.043], [-3.436, 16.44, 21.037], [-2.769, 13.784, 21.055], [-2.112, 11.123, 21.056], [2.535, 12.449, 21.035], [-4.759, 21.747, 21.04], [-6.088, 17.099, 21.045], [-1.446, 18.424, 21.051], [-0.787, 15.77, 21.03], [0.337, 14.652, 23.196], [1.001, 11.997, 23.196], [1.665, 9.342, 23.196], [-3.645, 20.626, 23.196], [-2.981, 17.971, 23.196], [-2.318, 15.316, 23.196], [-1.654, 12.661, 23.196], [-0.99, 10.006, 23.196], [-0.326, 7.351, 23.196], [-5.636, 18.634, 23.196], [-4.973, 15.98, 23.196], [-4.309, 13.325, 23.196], [-0.548, 11.555, 25.409], [0.116, 8.9, 25.409], [-7.185, 18.192, 25.409], [-4.53, 17.528, 25.409], [-3.866, 14.873, 25.409], [-3.203, 12.218, 25.409], [1.444, 13.546, 25.409], [2.107, 10.891, 25.409], [-5.194, 20.183, 25.409], [-2.539, 19.519, 25.409], [-1.875, 16.864, 25.409], [-1.211, 14.21, 25.409]]}, "structure_relaxed_by_DFT": {"cell_angstrom": [[3.982, 3.982, 0.0], [-7.965, 11.947, 0.0], [0.0, 0.0, 30.909]], "elements": ["Ba", "Ba", "Ba", "Ba", "Ba", "O", "O", "O", "O", "O", "Ti", "Ti", "Ti", "Ti", "Ti", "O", "O", "O", "O", "O", "O", "O", "O", "O", "O", "Ba", "Ba", "Ba", "Ba", "Ba", "O", "O", "O", "O", "O", "Ti", "Ti", "Ti", "Ti", "Ti", "O", "O", "O", "O", "O", "O", "O", "O", "O", "O", "Ba", "Ba", "Ba", "Ba", "Ba", "O", "O", "O", "O", "O", "Ti", "Ti", "Ti", "Ti", "Ti", "O", "O", "O", "O", "O", "O", "O", "O", "O", "O", "Ir", "Ir", "Ir", "Ir", "Ir", "Ir", "Ir", "Ir", "Ir", "Ir", "Ir", "Ir", "Ir", "Ir", "Ir", "Ir", "Ir", "Ir", "Ir", "Ir", "Ir", "Ir", "Ir", "Ir", "Ir", "Ir", "Ir", "Ir", "Ir", "Ir", "Ir", "Ir", "Ir", "Ir", "Ir", "Ir", "Ir", "Ir", "Ir", "Ir", "Ir", "Ir", "Ir", "Ir", "Ir", "Ir", "Ir", "Ir"], "positions_angstrom": [[-3.975, 7.955, 15.472], [-3.965, 11.938, 15.471], [-7.951, 11.934, 15.472], [0.011, 3.974, 15.472], [0.011, 7.962, 15.47], [-1.993, 5.996, 15.424], [-2.015, 9.949, 15.427], [-5.962, 9.971, 15.425], [1.982, 1.983, 15.425], [1.981, 5.98, 15.424], [-1.965, 5.958, 13.575], [-1.969, 9.934, 13.573], [-5.944, 9.937, 13.573], [-5.947, 13.915, 13.576], [2.016, 5.954, 13.576], [-0.018, 9.962, 13.517], [-3.996, 9.963, 13.503], [-3.994, 13.947, 13.518], [-0.016, 1.994, 13.515], [-0.014, 5.985, 13.511], [-2.002, 7.978, 13.505], [-1.999, 11.959, 13.517], [-5.979, 11.96, 13.507], [1.98, 3.992, 13.518], [-1.996, 3.998, 13.517], [-3.98, 7.961, 11.496], [-3.978, 11.946, 11.496], [0.003, -0.003, 11.497], [0.003, 3.98, 11.498], [0.004, 7.963, 11.497], [-1.994, 5.975, 11.44], [-1.993, 9.959, 11.441], [-5.977, 9.957, 11.44], [1.989, 1.994, 11.441], [1.989, 5.975, 11.441], [-1.991, 5.974, 9.522], [-1.991, 9.956, 9.522], [-5.974, 9.956, 9.522], [1.991, 1.991, 9.522], [1.991, 5.974, 9.522], [-3.982, 5.974, 9.522], [-3.982, 9.956, 9.522], [-3.982, 13.938, 9.522], [0.0, 1.991, 9.522], [0.0, 5.974, 9.522], [-1.991, 7.965, 9.522], [-1.991, 11.947, 9.522], [-5.974, 11.947, 9.522], [1.991, 3.982, 9.522], [-1.991, 3.982, 9.522], [-3.973, 7.974, 7.445], [-3.973, 11.956, 7.445], [-7.955, 11.956, 7.445], [0.009, 3.991, 7.445], [0.009, 7.974, 7.445], [-2.004, 5.961, 7.501], [-2.004, 9.943, 7.501], [-5.986, 9.943, 7.501], [-5.986, 13.925, 7.501], [1.979, 5.961, 7.501], [-1.915, 6.048, 5.63], [-1.915, 10.03, 5.63], [-5.898, 10.03, 5.63], [-5.898, 14.012, 5.63], [2.067, 6.048, 5.63], [-0.102, 9.892, 5.5], [-4.084, 9.892, 5.5], [-4.084, 13.875, 5.5], [-0.102, 1.928, 5.5], [-0.102, 5.91, 5.5], [-2.054, 7.863, 5.5], [-2.054, 11.845, 5.5], [-6.037, 11.845, 5.5], [1.928, 3.88, 5.5], [-2.054, 3.88, 5.5], [-0.588, 11.568, 18.829], [0.098, 8.94, 18.827], [-7.205, 18.215, 18.812], [-4.565, 17.561, 18.815], [-3.902, 14.887, 18.829], [-3.217, 12.255, 18.828], [1.432, 13.586, 18.79], [2.07, 10.899, 18.801], [-5.235, 20.206, 18.823], [-2.558, 19.546, 18.823], [-1.903, 16.905, 18.802], [-1.259, 14.223, 18.793], [-0.11, 13.127, 20.953], [0.55, 10.468, 20.979], [-6.761, 19.75, 20.975], [-4.101, 19.093, 20.97], [-3.435, 16.44, 20.962], [-2.768, 13.784, 20.982], [-2.116, 11.119, 20.979], [2.528, 12.444, 20.958], [-4.757, 21.75, 20.968], [-6.092, 17.096, 20.977], [-1.447, 18.423, 20.981], [-0.791, 15.766, 20.954], [0.335, 14.651, 23.12], [0.999, 11.996, 23.12], [1.663, 9.342, 23.12], [-3.647, 20.625, 23.12], [-2.984, 17.97, 23.12], [-2.32, 15.315, 23.12], [-1.656, 12.66, 23.12], [-0.992, 10.005, 23.12], [-0.328, 7.35, 23.12], [-5.638, 18.634, 23.12], [-4.975, 15.979, 23.12], [-4.311, 13.324, 23.12], [-0.55, 11.554, 25.333], [0.114, 8.899, 25.333], [-7.187, 18.191, 25.333], [-4.532, 17.528, 25.333], [-3.868, 14.873, 25.333], [-3.205, 12.218, 25.333], [1.441, 13.545, 25.333], [2.105, 10.89, 25.333], [-5.196, 20.182, 25.333], [-2.541, 19.519, 25.333], [-1.877, 16.864, 25.333], [-1.214, 14.209, 25.333]]}, "run_times": ["search of a film's placings with PET-MAD (123 atoms): 113 s on 16 vCPUs (AMD EPYC).", "r²SCAN+rVV10 relaxation of a slab, 5 runs (48 to 123 atoms): 38 to 468 s each on 16 vCPUs (AMD EPYC, Intel Xeon).", "r²SCAN+rVV10 relaxation of a joined cell (123 atoms): 540 s on 16 vCPUs (Intel Xeon).", "r²SCAN+rVV10 relaxation of a bare slab, 2 runs (75 atoms): 128 to 240 s each on 16 vCPUs (AMD EPYC, Intel Xeon).", "r²SCAN+rVV10 relaxation of a bare film in the DFT code, 2 runs (48 atoms): 126 to 179 s each on 16 vCPUs (AMD EPYC, Intel Xeon).", "r²SCAN+rVV10 single point of a crystal (5 atoms): 3 s on 16 vCPUs (AMD EPYC).", "HSE06 single point of a crystal (5 atoms): 19 s on 16 vCPUs (Intel Xeon).", "r²SCAN+rVV10 single point of a joined cell (123 atoms): 128 s on 16 vCPUs (AMD EPYC)."]}